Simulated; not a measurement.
{"formula": "MgSe", "space_group": "R3m", "property": "surface energy and band edges", "of": {"face": "(1 1 -2 0)", "termination": "MgSe, with MgSe at 2.10 Å beneath it as cut"}, "method": {"name": "r²SCAN+rVV10 on a slab, with HSE06 for the band edges that are marked so", "program": "dft", "known_error": "In our tests on ten faces, ionisation energies were on average 0.4 eV off in HSE06 and 0.8 in r²SCAN, and up to 1.1 and 1.7 too low (MgO), and seven faces' affinities 0.3 and 0.4 eV off on average, and up to 0.9 and 1.2; the surface energy is untested."}, "notes": ["The cut breaks 8.1 Mg–Se (2.56 to 2.57 Å) bonds per nm², for the two new faces together.", "The slab is bare and stoichiometric. A learned potential (PET-OMat) chose its cut and starting positions, from which r²SCAN+rVV10 relaxed it, with its middle held. A reconstruction may have been missed.", "The remaining notes are on the crystal's structure and ground state.", "The gap in r²SCAN+rVV10 is typically 20 to 30% too narrow, by our tests."], "values": {"surface_energy_J_per_m2": 0.61, "ionisation_energy_eV": 6.6, "electron_affinity_eV": 3.27, "ionisation_energy_hse06_eV": 6.9, "electron_affinity_hse06_eV": 3.22, "gap_at_face_eV": 3.33, "tensile_surface_stress_averaged_over_directions_N_per_m": 0.2, "outer_atoms_move_out_from_slab_middle_A": {"Mg": -0.4, "Se": 0.15}}, "structure": {"cell": {"a": 4.202, "c": 30.66}, "sites": [["Mg", "3a", 0, 0, 0], ["Mg", "3a", 0, 0, 0.2218], ["Mg", "3a", 0, 0, 0.4443], ["Se", "3a", 0, 0, 0.0838], ["Se", "3a", 0, 0, 0.3058], ["Se", "3a", 0, 0, 0.5281]], "relaxed_in": "r²SCAN+rVV10", "starting_structure": "a calculated one from the Alexandria database", "slab": {"atoms": 48, "thickness_A": 16.8, "surface_cell": {"a": 7.28, "b": 10.5, "gamma": 76.6}}}, "ground_state": {"method": "r²SCAN+rVV10", "program": "dft", "energy_above_hull_meV_per_atom": 20, "magnetic_order": "none"}, "notes_on_the_results": {"notes": ["The remaining notes are on the crystal's structure and ground state.", "The crystal lies 20 meV per atom above another structure of this formula, a measured one (COD 9008673) in space group Fm-3m."]}, "run_times": {"this_property": ["The learned potential PET-OMat, first guess at the structure, which DFT may not use (6 atoms): 10 s on 4 vCPUs (AMD EPYC).", "The learned potential PET-OMat, screening and relaxations of candidate slabs, 4 runs (at most 128 atoms): from 62 s (1 face) to 6.9 min (14 faces) on 16 vCPUs, summing to 10 min.", "r²SCAN+rVV10 relaxation in a fixed cell, 6 runs (cell with vacuum): from 23 s (30 atoms, 8 k-points, 5 steps) to 3.0 min (72 atoms, 4 k-points, 11 steps) on 16 vCPUs (AMD EPYC), summing to 5.8 min.", "r²SCAN+rVV10 single point, 17 runs: from 16 s (30 atoms, 6 k-points, cell with vacuum) to 3.4 min (72 atoms, 42 k-points, cell with vacuum) on 16 vCPUs (AMD EPYC), summing to 15 min.", "r²SCAN+rVV10 single point, 6 runs: from 9 s (6 atoms, 72 k-points) to 34 s (30 atoms, 6 k-points, cell with vacuum) on 4 vCPUs (AMD EPYC), summing to 2.0 min.", "r²SCAN+rVV10 single point with band energies, 3 runs (cell with vacuum): from 65 s (48 atoms, 6 k-points, bands at 17 k-points) to 2.2 min (72 atoms, 6 k-points, bands at 14 k-points) on 16 vCPUs (AMD EPYC), summing to 4.4 min.", "r²SCAN+rVV10 single point with band energies, 2 runs (6 atoms, bands at 1 k-point): 6 s (49 k-points) and 6 s (50 k-points) on 4 vCPUs (AMD EPYC).", "HSE06 single point, 4 runs: from 8 s (6 atoms, 49 k-points) to 2.1 min (48 atoms, 4 k-points, cell with vacuum) on 16 vCPUs (AMD EPYC), summing to 4.2 min.", "Together these used 11 vCPU-hours.", "These runs were for 5 cuts of its faces together."]}}